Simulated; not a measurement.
{"formula": "As2S3", "space_group": "P2_1/c", "property": "sound speeds, the Debye temperature, and rough estimates of the thermal conductivity", "method": {"name": "Christoffel's equation for sound, starting from the crystal as relaxed in rev-vdW-DF2", "program": "VASP 6.6.1", "run_in": "rev-vdW-DF2", "by_quantity": ["Debye temperature, longitudinal speed of sound, transverse speed of sound: rev-vdW-DF2, from the elastic constants"], "in_general": "The elastic constants, from strained cells in the ground state's own method, give the speeds and the Debye temperature. Cahill's model gives the conductivity of a glass, and Slack's formula a rough one for the crystal, with no scattering calculated and the anharmonicity guessed from Poisson's ratio. In our test on 51 measured crystals, with r²SCAN's elastic constants, Slack's was typically off by a factor of 2.6, either way. The ground state's own program gives the stresses. Our own scripts fit the elastic constants to them, and apply the published formulas."}, "values": {"longitudinal_sound_speed_of_a_polycrystal_in_km/s": 3.33, "shear_sound_speed_of_a_polycrystal_in_km/s": 2.01, "Debye_mean_of_the_sound_speeds_in_km/s": 2.06, "highest_sound_speed_in_any_direction_in_km/s": 5.36, "lowest_sound_speed_in_any_direction_in_km/s": 1.2, "acoustic_impedance_of_a_polycrystal_in_MRayl": 11.8, "Debye_temperature_from_the_elastic_constants_in_K": 216, "least_lattice_thermal_conductivity_at_300_K_by_Cahill's_model_in_W/(m_K)": 0.49, "lattice_thermal_conductivity_at_300_K_by_Slack's_formula_in_W/(m_K)": 1.2}, "structure": {"cell": {"a": 4.154, "b": 9.562, "c": 12.289, "beta": 109.33}, "sites": [["As", "4e", 0.107, 0.3092, 0.2367], ["As", "4e", 0.3816, 0.1775, 0.0132], ["S", "4e", 0.0688, 0.7047, 0.121], ["S", "4e", 0.1625, 0.0985, 0.1537], ["S", "4e", 0.3931, 0.6183, 0.8997]], "relaxed_in": "rev-vdW-DF2", "starting_structure": "a measured one from the Crystallography Open Database"}, "notes_on_the_results": {"notes": ["Sound, from the elastic constants by VASP's rev-vdW-DF2: in a polycrystal 3.33 km/s lengthwise and 2.01 in shear, from a bulk modulus of 20.2 GPa, a shear modulus of 14.3 GPa and a density of 3.55 g/cm³. Its acoustic impedance is 11.8 MRayl.", "The three waves' speeds in km/s are 2.87, 2.68 and 1.24 along a; 2.93, 1.93 and 1.20 along b; 5.25, 2.68 and 1.76 along c. Over all directions they range from 1.20 to 5.36.", "Debye temperature: 216 K, from a mean speed of 2.06 km/s, which is over the single crystal's directions and weights the slowest waves most.", "Cahill's model gives 0.49 W/(m K) at 300 K for the conductivity that its lattice would have as a glass, which is roughly the least that it could have.", "Slack's formula gives 1.2 W/(m K) at 300 K, for 20 atoms in the primitive cell and a Grüneisen parameter of 1.34, which is only guessed from Poisson's ratio, 0.21. No scattering of phonons was calculated."]}, "run_times": {"this_calculation": ["The learned potential PET-OMat, finite-difference Hessian to precondition DFT's relaxation, 9 runs (20 atoms): 10 to 14 s each on 4 vCPUs (AMD EPYC), summing to 1.8 min.", "VASP, rev-vdW-DF2 relaxation in a fixed cell for the elastic constants, 9 runs (20 atoms, 40 k-points): from 4.0 min (2 steps) to 8.1 min (4 steps) on 32 vCPUs, summing to 50 min.", "Together these used 27 vCPU-hours."]}}